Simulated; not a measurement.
{"series": "Ions by the loss of CO from MBr(CO), in the gas", "what_changes": "the central atom, M", "about": "These values are gathered from the members' own records, and the series may have further members that aren't given here. A pair of members is compared in the methods that have both. The methods disagree on it if two put it in opposite orders, each by more than any stated margin, and it's otherwise too close to tell if one is within that margin. Signs are counted likewise. A percentage is null where the mean size is within the margin. Agreement between methods doesn't show that they're right.", "quantities": [{"quantity": "the threshold at 0 K of dissociative ionisation, in eV", "methods_and_checks": ["A threshold is the least energy that an electron has to bring for the parts at rest, with no barrier or resonance calculated, and a negative one means that the step gives out energy. Single points in PySCF, in a triple-zeta basis with diffuse functions (quadruple zeta for CCSD(T)), on ωB97X-D3(BJ) structures, with a shared spin–orbit shift and, unless the value is vertical, zero-point energy. A member may never have been made. Each ion has the lowest form that any start reached. Other isomers weren't searched for, and may lie lower. The check that follows covers only the members that are marked as within it. On 16 measured thresholds of dissociative ionisation (of halomethanes, three hydrides and three carbonyls), ωB97M-V is off by a mean of 0.25 eV (2.1%), which passes the limit of 3% that was set beforehand, as do its trends."], "members": [{"member": "e⁻ + MoBr(CO) → MoBr⁺ + CO + 2 e⁻", "ωB97M-V": 9.26, "PBE0-D3(BJ)": 9.63, "r²SCAN-D4": 9.88, "B2GP-PLYP-D3(BJ)": 9.43, "CCSD(T)": 9.48}, {"member": "e⁻ + MnBr(CO) → MnBr⁺ + CO + 2 e⁻", "note": "In the reference determinant of CCSD(T), MnBr(CO) is a mixture of spins (⟨S²⟩ is 6.61, against 6.00 for a pure quintet), which makes CCSD(T) and B2GP-PLYP-D3(BJ) less sure.", "ωB97M-V": 8.27, "PBE0-D3(BJ)": 8.49, "r²SCAN-D4": 8.77, "B2GP-PLYP-D3(BJ)": 8.03, "CCSD(T)": 8.18}, {"member": "e⁻ + FeBr(CO) → FeBr⁺ + CO + 2 e⁻", "ωB97M-V": 9.31, "PBE0-D3(BJ)": 9.57, "r²SCAN-D4": 9.99, "B2GP-PLYP-D3(BJ)": 9.74, "CCSD(T)": 9.51}, {"member": "e⁻ + CoBr(CO) → CoBr⁺ + CO + 2 e⁻", "note": "In r²SCAN-D4, CoBr⁺ slid away from the electronic state that it started in.", "ωB97M-V": 10.17, "PBE0-D3(BJ)": 10.36, "r²SCAN-D4": 10.75, "B2GP-PLYP-D3(BJ)": 10.77, "CCSD(T)": 10.43}, {"member": "e⁻ + RhBr(CO) → RhBr⁺ + CO + 2 e⁻", "ωB97M-V": 10.41, "PBE0-D3(BJ)": 10.65, "r²SCAN-D4": 10.83, "B2GP-PLYP-D3(BJ)": 10.67, "CCSD(T)": 10.59}, {"member": "e⁻ + IrBr(CO) → IrBr⁺ + CO + 2 e⁻", "ωB97M-V": 11.23, "PBE0-D3(BJ)": 11.58, "r²SCAN-D4": 11.68, "B2GP-PLYP-D3(BJ)": 11.51, "CCSD(T)": 11.29}, {"member": "e⁻ + PtBr(CO) → PtBr⁺ + CO + 2 e⁻", "ωB97M-V": 11.71, "PBE0-D3(BJ)": 12.0, "r²SCAN-D4": 12.14, "B2GP-PLYP-D3(BJ)": 12.0, "CCSD(T)": 11.82}], "agreement": {"margin": 0.05, "all methods": {"on_each_member's_sign": {"agree": 7, "disagree": 0}, "on_each_pair's_order": {"agree": 19, "disagree": 2}}, "PBE0-D3(BJ) against ωB97M-V": {"on_each_member's_sign": {"agree": 7, "disagree": 0}, "on_each_pair's_order": {"agree": 20, "disagree": 0, "too_close_to_tell": 1}, "mean_difference": 0.274, "mean_absolute_difference_as_percent_of_the_mean_size": 2.7, "mean_absolute_difference_in_changes_between_members_as_percent_of_their_mean_size": 5.5}, "r²SCAN-D4 against ωB97M-V": {"on_each_member's_sign": {"agree": 7, "disagree": 0}, "on_each_pair's_order": {"agree": 20, "disagree": 0, "too_close_to_tell": 1}, "mean_difference": 0.526, "mean_absolute_difference_as_percent_of_the_mean_size": 5.2, "mean_absolute_difference_in_changes_between_members_as_percent_of_their_mean_size": 8.4}, "B2GP-PLYP-D3(BJ) against ωB97M-V": {"on_each_member's_sign": {"agree": 7, "disagree": 0}, "on_each_pair's_order": {"agree": 19, "disagree": 1, "too_close_to_tell": 1}, "mean_difference": 0.256, "mean_absolute_difference_as_percent_of_the_mean_size": 3.2, "mean_absolute_difference_in_changes_between_members_as_percent_of_their_mean_size": 20.0}, "CCSD(T) against ωB97M-V": {"on_each_member's_sign": {"agree": 7, "disagree": 0}, "on_each_pair's_order": {"agree": 20, "disagree": 0, "too_close_to_tell": 1}, "mean_difference": 0.134, "mean_absolute_difference_as_percent_of_the_mean_size": 1.6, "mean_absolute_difference_in_changes_between_members_as_percent_of_their_mean_size": 9.5}}}, {"quantity": "the threshold at 0 K of dissociative attachment, with the electron on what remains, in eV", "methods_and_checks": ["A threshold is the least energy that an electron has to bring for the parts at rest, with no barrier or resonance calculated, and a negative one means that the step gives out energy. Single points in PySCF, in a triple-zeta basis with diffuse functions (quadruple zeta for CCSD(T)), on ωB97X-D3(BJ) structures, with a shared spin–orbit shift and, unless the value is vertical, zero-point energy. A member may never have been made. Each ion has the lowest form that any start reached. Other isomers weren't searched for, and may lie lower. Thresholds of attachment aren't checked against measurements."], "members": [{"member": "e⁻ + MoBr(CO) → MoBr⁻ + CO", "ωB97M-V": 0.06, "PBE0-D3(BJ)": 0.28, "r²SCAN-D4": 0.34, "B2GP-PLYP-D3(BJ)": 0.25, "CCSD(T)": 0.02}, {"member": "e⁻ + MnBr(CO) → MnBr⁻ + CO", "note": "In the reference determinant of CCSD(T), MnBr(CO) is a mixture of spins (⟨S²⟩ is 6.61, against 6.00 for a pure quintet), which makes CCSD(T) and B2GP-PLYP-D3(BJ) less sure.", "ωB97M-V": -1.01, "PBE0-D3(BJ)": -0.54, "r²SCAN-D4": -0.21, "B2GP-PLYP-D3(BJ)": -1.15, "CCSD(T)": -1.11}, {"member": "e⁻ + FeBr(CO) → FeBr⁻ + CO", "ωB97M-V": -0.22, "PBE0-D3(BJ)": 0.15, "r²SCAN-D4": 0.43, "B2GP-PLYP-D3(BJ)": 0.32, "CCSD(T)": -0.09}, {"member": "e⁻ + CoBr(CO) → CoBr⁻ + CO", "note": "The methods disagree on the spin of CoBr⁻: the doublet is lower in B2GP-PLYP-D3(BJ), by up to 0.02 eV. The relaxed CoBr⁻ is taken as the quartet in every method.", "ωB97M-V": 0.15, "PBE0-D3(BJ)": 0.42, "r²SCAN-D4": 0.67, "B2GP-PLYP-D3(BJ)": 0.91, "CCSD(T)": 0.38}, {"member": "e⁻ + RhBr(CO) → RhBr⁻ + CO", "note": "In the reference determinant of CCSD(T), RhBr⁻ is a mixture of spins (⟨S²⟩ is 1.49, against 0.75 for a pure doublet), which makes CCSD(T) less sure.", "ωB97M-V": 0.04, "PBE0-D3(BJ)": 0.45, "r²SCAN-D4": 0.61, "B2GP-PLYP-D3(BJ)": 0.27, "CCSD(T)": 0.23}, {"member": "e⁻ + IrBr(CO) → IrBr⁻ + CO", "note": "The doublet of IrBr⁻ lies too close to its quartet to be sure of its spin.", "ωB97M-V": 0.5, "PBE0-D3(BJ)": 0.86, "r²SCAN-D4": 0.87, "B2GP-PLYP-D3(BJ)": 0.73, "CCSD(T)": 0.42}, {"member": "e⁻ + PtBr(CO) → PtBr⁻ + CO", "note": "The spin–orbit shift, which is only rough for a transition metal's ions, is 0.32 eV for this value.", "ωB97M-V": 0.34, "PBE0-D3(BJ)": 0.6, "r²SCAN-D4": 0.68, "B2GP-PLYP-D3(BJ)": 0.32, "CCSD(T)": 0.09}], "agreement": {"margin": 0.05, "all methods": {"on_each_member's_sign": {"agree": 4, "disagree": 1, "too_close_to_tell": 2}, "on_each_pair's_order": {"agree": 13, "disagree": 4, "too_close_to_tell": 4}}, "PBE0-D3(BJ) against ωB97M-V": {"on_each_member's_sign": {"agree": 5, "disagree": 1, "too_close_to_tell": 1}, "on_each_pair's_order": {"agree": 19, "disagree": 0, "too_close_to_tell": 2}, "mean_difference": 0.337, "mean_absolute_difference_as_percent_of_the_mean_size": 101.7, "mean_absolute_difference_in_changes_between_members_as_percent_of_their_mean_size": 20.0}, "r²SCAN-D4 against ωB97M-V": {"on_each_member's_sign": {"agree": 5, "disagree": 1, "too_close_to_tell": 1}, "on_each_pair's_order": {"agree": 18, "disagree": 1, "too_close_to_tell": 2}, "mean_difference": 0.504, "mean_absolute_difference_as_percent_of_the_mean_size": 152.2, "mean_absolute_difference_in_changes_between_members_as_percent_of_their_mean_size": 41.3}, "B2GP-PLYP-D3(BJ) against ωB97M-V": {"on_each_member's_sign": {"agree": 5, "disagree": 1, "too_close_to_tell": 1}, "on_each_pair's_order": {"agree": 14, "disagree": 3, "too_close_to_tell": 4}, "mean_difference": 0.256, "mean_absolute_difference_as_percent_of_the_mean_size": 90.9, "mean_absolute_difference_in_changes_between_members_as_percent_of_their_mean_size": 67.0}, "CCSD(T) against ωB97M-V": {"on_each_member's_sign": {"agree": 5, "disagree": 0, "too_close_to_tell": 2}, "on_each_pair's_order": {"agree": 17, "disagree": 2, "too_close_to_tell": 2}, "mean_difference": 0.0114, "mean_absolute_difference_as_percent_of_the_mean_size": 44.0, "mean_absolute_difference_in_changes_between_members_as_percent_of_their_mean_size": 38.7}}}]}